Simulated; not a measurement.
{"formula": "Co4Ni", "space_group": "I4/m", "property": "magnetocrystalline anisotropy and orbital moments", "method": {"name": "r²SCAN with spin–orbit coupling, in the projected form, by second variation, summed by tetrahedra, without the spins' canting", "program": "dft", "known_error": "On 20 ferromagnetic metals in our tests, given their measured structures and orders, it had the measured easy direction for 16 and the anisotropy constant within a factor of two for 10, but another order can reverse its sign. r²SCAN has no unique form for spins that can tilt. On 60 random magnets with small cells, in the DFT code but with smearing, older PAW data and coarser k-meshes, the spin–orbit part in its multicollinear form, which we trust less, differed from the projected form's by a median of 21%, and had the other sign for 6."}, "notes": ["The anisotropy is for 0 K, and includes the dipolar energy. We haven't tested the orbital moments against measurements.", "The remaining notes are on the crystal's structure and ground state.", "r²SCAN puts the magnetic metals Cr, Fe and Co too low in energy beside many of their compounds, so one that has been made can seem unstable, most of all where that element is among its competing phases.", "r²SCAN can give a metal moments that are too large, or that the real one lacks, and can choose the wrong order."], "structure": {"cell": {"a": 5.51, "c": 3.525}, "sites": [["Co", "8h", 0.2011, 0.4001, 0], ["Ni", "2a", 0, 0, 0]], "relaxed_in": "r²SCAN", "starting_structure": "a calculated one from the Alexandria database"}, "values": {"anisotropy_constant_MJ_per_m3": -0.8, "anisotropy_energy_meV_per_magnetic_atom": -0.054, "easy_plane_at_right_angles_to": "c", "direction_is_clear_of_the_k_point_error": true, "field_that_turns_it_out_of_the_plane_T": 1.2, "spin_magnetisation_T": 1.76, "orbital_moments_μB": {"spins along c": {"Co": 0.077, "Ni": 0.041}, "spins along a": {"Co": 0.08, "Ni": 0.04}}}, "measured": ["Measured on Co0.8Ni0.2 (alloy, hcp, P63/mmc): magnetic anisotropy constant 0.17 MJ/m³ (single crystal, K1 (Ku1), minor fcc phase present, torque magnetometry).", "Measured on Ni0.2Co0.8 (alloy, hcp, P63/mmc): saturation magnetisation 1.635 T."], "ground_state": {"method": "r²SCAN", "program": "dft", "energy_above_hull_meV_per_atom": 27, "magnetic_order": "ferromagnetic"}, "notes_on_the_results": {"notes": ["Spin–orbit coupling is added to the collinear state by second variation. In r²SCAN the spin moments within atomic spheres are Co 1.97, Ni 0.73 μB. The magnetic atoms are taken to be those of Co and Ni.", "The spins lie in the plane at right angles to c. Along c they cost 0.054 meV per magnetic atom more, so K = −0.80 MJ/m³, to within about 0.05 from the k-points and how they are summed.", "In meV per magnetic atom, the energy along a less that along c is made of −0.048 from spin–orbit coupling in second variation with smearing, −0.006 from removing the smearing and +0.000 from the dipolar fields between the atoms (without a sample's shape). Half the change in each element's spin–orbit energy is Co −0.058, Ni +0.010. That splits what two elements cause together equally between them, and would add up to the first part if second order were exact.", "Orbital moments are means over a site's atoms, projected on orthogonalised (Löwdin) atomic orbitals, in second variation, and positive where parallel to the atom's spin.", "As a magnet it has no easy axis, and so no magnetic hardness.", "The dipolar part is summed over the spin density of the run without spin–orbit coupling. It leaves out each atom's field on itself, taking an atom to be all the points that lie nearest to it.", "In its projected form, r²SCAN sees the spin density only along the direction that is being tested, so a tilt of the spins away from that direction has no exchange field. Symmetry lets the spins cant when they lie along some of these directions. The projected form leaves out the energy of that canting, which can exceed the whole anisotropy, and reverse its sign.", "The finest k-mesh has 9,720 points. The directions' energies are summed on it by tetrahedra, which have no smearing but converge more slowly with the k-mesh. The density, the spin and orbital moments and the elements' shares have a Gaussian smearing of 0.1 eV. The PAW data and the cutoff, of 561 eV, are the defaults of the DFT code."]}, "run_times": {"this_property": ["r²SCAN single point (5 atoms, 1,215 k-points, spin-polarised): 18 s on 4 vCPUs (Intel Xeon).", "NumPy and SciPy, dipolar sum over the spin density: 2 s on 4 vCPUs (Intel Xeon).", "r²SCAN single point with force-theorem magnetic anisotropy, continued from the converged state (5 atoms, 1,215 k-points, 9,720-point k-mesh for the non-self-consistent bands, spin-polarised): 3.3 min on 4 vCPUs (Intel Xeon).", "Together these used 14 vCPU-minutes."]}}